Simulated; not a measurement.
{"formula": "MgNi2RhC", "space_group": "P4/mmm", "property": "relaxed structure and formation energy", "method": {"name": "r²SCAN", "program": "dft", "known_error": "On magnetic metals in our tests, it missed measured formation enthalpies by 0.08 eV per atom and volumes by 2% on average. Its competing phases and elements may have used any of our builds. Put on one zero, their energies agreed within 0.13 meV per atom in nine of ten, but about one magnetic run in fifty ended in another state."}, "notes": ["A learned potential took the relaxation's first steps, and DFT finished it. No distortion of lower symmetry was looked for, except any that an order of spins or orbitals brings, so the crystal may be unstable against one.", "The hull is built from a list of measured and predicted phases of these elements, in the same method. Most of those were relaxed by a learned potential and then loosely by DFT, which in a few left the potential's cell as it was.", "In our tests the cohesive energies of 22 transition metals missed by 0.4 eV per atom on average, and a compound carries its elements' errors in proportion.", "The states at the Fermi level are averaged over about 0.1 eV.", "Our list of phases has no other structure of this formula, so none was compared."], "caution": "Some of these results are doubtful; see the notes after them.", "values": {"formation_energy_eV_per_atom": -0.175, "energy_above_hull_meV_per_atom": 35, "cohesive_energy_eV_per_atom": 4.99, "band_gap_eV": 0.0, "states_at_fermi_level_per_eV_per_atom": 0.58, "unenhanced_sommerfeld_coefficient_mJ_per_K2_per_mol_of_atoms": 1.37, "density_g_per_cm3": 7.34, "volume_Å3_per_atom": 11.61, "magnetic_order": "antiferromagnetic", "kind_of_order_is_decided_in_this_method": false, "net_moment_μB_per_formula_unit": 0.0, "dimensions_of_bonding": 3, "is_polar": false, "nearest_neighbours_Å": {"Ni–C": 1.9, "Rh–C": 2.0, "Mg–Rh": 2.69}, "neighbours": {"Mg": "4 Rh at 2.69 Å and 8 Ni at 2.76 Å [cuboctahedron]", "Ni": "2 C at 1.90 Å (180° apart), 4 Ni at 2.69 Å, 4 Mg at 2.76 Å and 4 Rh at 2.76 Å", "Rh": "2 C at 2.00 Å (180° apart), 4 Mg at 2.69 Å and 8 Ni at 2.76 Å", "C": "4 Ni at 1.90 Å and 2 Rh at 2.00 Å [CNi₄Rh₂ octahedron]"}, "shortest_distances_of_other_pairs_Å": {"Mg–Mg": 3.81, "Rh–Rh": 3.81}, "lowest_mixture_of_other_formulas": [{"formula": "MgNiRh2C", "space_group": "P4/mmm", "share_of_atoms": 0.5, "formation_energy_eV_per_atom": -0.259, "structure_is_from": "Alexandria"}, {"formula": "Mg2Ni6C", "space_group": "Fm-3m", "share_of_atoms": 0.45, "formation_energy_eV_per_atom": -0.18, "structure_is_from": "Alexandria"}, {"formula": "C", "share_of_atoms": 0.05}], "energy_above_that_mixture_meV_per_atom": 35}, "structure": {"cell": {"a": 3.809, "c": 4.001}, "sites": [["Mg", "1a", 0, 0, 0], ["Ni", "2e", 0, 0.5, 0.5], ["Rh", "1c", 0.5, 0.5, 0], ["C", "1d", 0.5, 0.5, 0.5]], "relaxed_in": "r²SCAN", "before_relaxation": {"source": "a calculated one from the Alexandria database", "space_group": "P4/mmm", "cell": {"a": 3.839, "c": 4.037}, "sites": [["Mg", "1a", 0, 0, 0], ["Ni", "2e", 0, 0.5, 0.5], ["Rh", "1c", 0.5, 0.5, 0], ["C", "1d", 0.5, 0.5, 0.5]]}}, "notes_on_the_results": {"notes": ["The formation energy is relative to hcp Mg, ferromagnetic fcc Ni, fcc Rh and graphite.", "The magnetic order is undecided, since the lowest states are too close to rank with confidence. DFT often gives a metal weak moments that the real one lacks, so this one's may not be real."]}, "run_times": {"relaxation_and_ground_state": ["The learned potential PET-OMat, first guess at the structure, which DFT may not use (5 atoms): 11 s on 4 vCPUs (AMD EPYC).", "r²SCAN single point, 12 runs: from 6 s (5 atoms, 150 k-points, spin-polarised) to 32 s (10 atoms, 300 k-points, spin-polarised, light settings) on 4 vCPUs (AMD EPYC), summing to 2.9 min.", "r²SCAN relaxation (5 atoms, 600 k-points, spin-polarised, 5 steps): 16 s on 4 vCPUs (AMD EPYC).", "r²SCAN relaxation (5 atoms, 1,452 k-points, spin-polarised, 4 steps): 13 s on 16 vCPUs (AMD EPYC).", "r²SCAN single point with band energies (5 atoms, 1,452 k-points, bands at 585 k-points, spin-polarised): 12 s on 16 vCPUs (AMD EPYC).", "Together these used 20 vCPU-minutes."]}}